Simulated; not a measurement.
{"formula": "Na3AuO2", "space_group": "P4_2/mnm", "property": "relaxed structure and formation energy", "method": {"name": "r²SCAN", "program": "dft", "known_error": "On oxides and halides in our tests, it missed measured formation enthalpies by 0.07 eV per atom and volumes by 1% on average. Its competing phases and elements may have used any of our builds. Put on one zero, their energies agreed within 0.13 meV per atom in nine of ten, but about one magnetic run in fifty ended in another state."}, "notes": ["A learned potential took the relaxation's first steps, and DFT finished it. No distortion of lower symmetry was looked for, except any that an order of spins or orbitals brings, so the crystal may be unstable against one.", "The values with spin–orbit coupling rest on a further run, with no atom moved. All the others leave it out.", "The hull is built from a list of measured and predicted phases of these elements, in the same method. Most of those were relaxed by a learned potential and then loosely by DFT, which in a few left the potential's cell as it was.", "In our tests the cohesive energies of 22 transition metals missed by 0.4 eV per atom on average, and a compound carries its elements' errors in proportion.", "A label such as Na1 counts that element's sites, in the structure's order.", "The formation energy is relative to bcc Na, fcc Au and O₂ molecules.", "In our tests on compounds of Rh, Ir, Pd, Pt or Au with oxygen or a halogen, the gap in r²SCAN was typically 30 to 50% narrower than HSE06's, which may itself be too wide."], "values": {"formation_energy_eV_per_atom": -1.201, "energy_above_hull_meV_per_atom": 0, "cohesive_energy_eV_per_atom": 3.26, "band_gap_eV": 2.05, "gap_is_direct": true, "least_direct_gap_eV": 2.05, "density_g_per_cm3": 4.65, "volume_Å3_per_atom": 17.73, "magnetic_order": "none", "formation_energy_with_spin_orbit_eV_per_atom": -1.201, "band_gap_with_spin_orbit_eV": 1.97, "least_direct_gap_with_spin_orbit_eV": 1.97, "dimensions_of_bonding": 3, "is_polar": false, "nearest_neighbours_Å": {"Au–O": 2.0, "Na–O": 2.24}, "neighbours": {"Na1": "2 O at 2.24 Å (173° apart)", "Na2": "4 O (2 at 2.31, 1 at 2.34 and 1 at 2.36 Å) [NaO₄, with angles of 96, 103 and 161°]", "Au": "2 O at 2.00 Å (177° apart)", "O": "1 Au at 2.00 Å and 5 Na at 2.24 to 2.36 Å [OAuNa₅ octahedron, angles 77 to 100°]"}, "shortest_distances_of_other_pairs_Å": {"Na–Na": 2.92, "Na–Au": 3.12}, "lowest_mixture_of_other_formulas": [{"formula": "Na5AuO3", "space_group": "C2/m", "share_of_atoms": 0.5, "formation_energy_eV_per_atom": -1.228, "structure_is_from": "Alexandria"}, {"formula": "Na5AuO4", "space_group": "Fddd", "share_of_atoms": 0.417, "formation_energy_eV_per_atom": -1.266, "structure_is_by_analogy": true}, {"formula": "NaAu5", "space_group": "P6/mmm", "share_of_atoms": 0.083, "formation_energy_eV_per_atom": -0.213, "structure_is_by_analogy": true}], "energy_above_that_mixture_meV_per_atom": -42}, "measured": ["Measured at an unlisted temperature: a = 9.705 Å and c = 4.578 Å (Wagner and Hoppe, Zeitschrift für anorganische und allgemeine Chemie, 1987; COD 1510250). The relaxed volume is 1.3% smaller. Only the cell is compared, since that entry's coordinates are uncertain.", "The measured quadrupole splitting of its Au atoms is 6.7 mm/s, at 4.2 K, by Mössbauer spectroscopy (quoted by Schwerdtfeger et al., The Journal of Chemical Physics, 2005).", "Measured: volume 17.97 Å³/atom (diffraction)."], "structure": {"cell": {"a": 9.655, "c": 4.566}, "sites": [["Na", "4f", 0.1561, 0.1561, 0], ["Na", "8i", 0.1507, 0.4857, 0], ["Au", "4g", 0.1672, 0.8328, 0], ["O", "8i", 0.0167, 0.6898, 0]], "relaxed_in": "r²SCAN", "before_relaxation": {"source": "a calculated one from the Materials Project", "space_group": "P4_2/mnm", "cell": {"a": 9.636, "c": 4.548}, "sites": [["Na", "4f", 0.1587, 0.1587, 0], ["Na", "8i", 0.1513, 0.4876, 0], ["Au", "4g", 0.1667, 0.8333, 0], ["O", "8i", 0.0158, 0.6897, 0]]}}, "notes_on_the_results": {"notes": ["Through its 2 O, Na1 shares corners with 8 Na (Na–O–Na 88 to 165°). Through its 4 O, Na2 shares edges with 5 Na, and corners with 6 Na (Na–O–Na 88 to 165°). That count leaves out Au.", "Another structure of this formula, one built by analogy with a form of Na₃AgO₂, in space group Ibam, lies 1 meV per atom below the crystal, which counts as a tie, and its volume is about 19% smaller.", "The relaxed crystal is itself among the listed phases, one from the Materials Project, and the Materials Project or the COD lists a sample in its space group.", "No moments survive from a start with parallel spins.", "The band gap is direct, at Γ."]}, "run_times": {"relaxation_and_ground_state": ["The learned potential PET-MAD, first guess at the structure, which DFT may not use (24 atoms): 13 s on 4 vCPUs (AMD EPYC).", "r²SCAN single point, 3 runs (24 atoms): from 25 s (90 k-points) to 39 s (24 k-points, spin-polarised) on 4 vCPUs (AMD EPYC), summing to 89 s.", "r²SCAN relaxation (24 atoms, 24 k-points, 4 steps): 32 s on 4 vCPUs (AMD EPYC).", "r²SCAN single point with band energies (24 atoms, 24 k-points, bands at 42 k-points): 10 s on 16 vCPUs (AMD EPYC).", "r²SCAN single point with band energies (24 atoms, 24 k-points, bands at 3 k-points): 35 s on 4 vCPUs (AMD EPYC).", "r²SCAN+SOC single point with band energies (24 atoms, 12 k-points, bands at 9 k-points): 20 s on 16 vCPUs (AMD EPYC).", "Together these used 19 vCPU-minutes."]}}